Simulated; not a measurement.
{"material": "amorphous Sn₆₂In₂₇Al₁₁ oxide", "nominal_atomic_percent": {"Al": 3.91, "In": 9.61, "O": 64.41, "Sn": 22.06}, "how_its_cells_were_made": "The learned potential PET-MAD-S 1.6 cooled 6 melts of about 103 atoms (starting temperature 3300 to 3700 K) at 73 to 82 K/ps, with its pressure corrected to DFT's, to 45% of their starting temperature, and then to 300 K in a few ps. VASP, in r²SCAN+rVV10 without spin, then relaxed each glass's atoms and volume at 0 K. Springs kept the hot anions from pairing. So fast a quench leaves more disorder than a real glass has, and the composition may really crystallise or unmix.", "cell": "Number 2 of 6. One cell's values scatter about the glass's.", "atoms_in_the_cell": {"Al": 4, "In": 10, "O": 65, "Sn": 22}, "structure": {"method": "A learned potential's quench, last relaxed in r²SCAN+rVV10 by our DFT code.", "cubic_cell_side_angstrom": 10.822, "positions_angstrom": {"Al": [[5.12, 1.74, 1.51], [5.71, 9.72, 10.79], [1.88, 9.26, 5.19], [9.27, 5.29, 4.13]], "In": [[0.52, 10.76, 0.28], [0.39, 3.95, 10.51], [6.4, 5.15, 3.62], [2.92, 4.5, 2.3], [5.69, 4.21, 9.7], [2.88, 5.06, 8.67], [8.95, 9.89, 9.19], [8.84, 4.05, 8.24], [0.14, 7.33, 8.09], [7.96, 3.7, 0.93]], "O": [[2.82, 0.32, 8.64], [2.0, 5.19, 6.76], [6.87, 2.02, 1.72], [4.41, 0.36, 2.49], [10.38, 2.86, 8.98], [9.7, 5.81, 7.35], [6.46, 7.87, 10.52], [6.48, 8.18, 7.1], [1.48, 2.24, 4.07], [7.88, 5.44, 5.33], [6.84, 10.03, 1.53], [1.09, 3.7, 1.61], [0.98, 8.94, 1.33], [7.9, 0.18, 5.42], [3.74, 2.62, 2.48], [2.45, 5.06, 4.28], [1.15, 5.84, 9.59], [8.62, 7.67, 1.58], [5.03, 0.58, 0.01], [3.81, 7.22, 7.45], [5.06, 5.54, 5.3], [8.99, 1.73, 3.61], [0.18, 6.41, 1.45], [3.13, 8.0, 4.46], [4.55, 9.01, 9.25], [6.78, 5.4, 0.38], [9.71, 6.91, 4.05], [0.46, 0.79, 2.29], [2.32, 0.89, 0.57], [9.05, 9.8, 3.12], [6.89, 10.31, 9.47], [6.46, 3.14, 4.57], [9.29, 10.56, 0.36], [4.49, 8.66, 1.19], [1.59, 8.4, 9.46], [9.38, 8.58, 7.03], [2.99, 6.42, 1.3], [7.24, 6.15, 8.46], [10.58, 4.12, 4.34], [4.69, 3.05, 0.23], [8.3, 4.65, 2.8], [8.57, 0.76, 7.95], [1.58, 2.21, 6.95], [4.75, 2.13, 8.42], [4.47, 6.07, 9.94], [9.53, 7.9, 9.63], [3.77, 2.73, 5.72], [5.72, 9.45, 4.09], [4.94, 4.99, 2.2], [9.55, 2.41, 1.14], [5.55, 0.39, 6.89], [2.33, 3.33, 9.65], [7.84, 8.43, 4.99], [9.23, 4.94, 10.35], [0.12, 10.72, 9.0], [0.05, 0.11, 6.04], [0.36, 8.9, 4.32], [2.47, 10.25, 3.77], [6.11, 7.13, 2.8], [3.13, 10.12, 6.28], [7.02, 2.87, 7.08], [7.37, 2.95, 9.62], [4.83, 4.71, 7.86], [9.61, 2.83, 6.46], [1.53, 8.24, 6.73]], "Sn": [[10.66, 2.65, 2.85], [10.61, 1.36, 7.63], [7.36, 8.63, 2.89], [3.47, 1.18, 6.94], [8.27, 6.73, 10.62], [1.54, 3.64, 5.46], [1.51, 7.25, 0.28], [8.15, 6.96, 6.63], [9.58, 9.69, 5.23], [5.51, 7.32, 8.67], [2.46, 1.11, 2.66], [8.37, 0.65, 1.85], [4.06, 9.3, 3.03], [10.46, 7.99, 2.58], [6.4, 9.75, 5.89], [5.4, 3.75, 6.21], [6.68, 1.27, 8.53], [3.5, 1.71, 10.04], [8.09, 2.2, 5.35], [5.06, 6.65, 1.06], [2.88, 9.12, 8.11], [3.25, 6.39, 5.61]]}}, "density": {"method": "The volume that VASP's r²SCAN+rVV10 gave after the learned potential's quench.", "known_error": "It was 4% from the measured density (root mean square) in 45 oxide glasses and dense films.", "g_per_cm3": 6.43}, "thermal_conductivity": {"method": "Calculated by the harmonic theory of Allen and Feldman, in r²SCAN+rVV10 without spin, by our plane-wave PAW DFT code. That relaxed the cell's atoms again at its volume, to 0.003 eV/Å, and found its force constants by perturbation theory, at 500 eV and Γ. They were interpolated to 4×4×4 wavevectors, with the long-ranged forces of the Born charges. A mode's diffusivity sums its couplings to the others by the heat flux, and we gave that sum's delta function a Gaussian's standard deviation of 1.1 meV, which is four spacings of the lower half of the modes. The modes have Bose–Einstein statistics, and the structure is frozen at every temperature. Anharmonicity, the long free paths of sound waves, any electrons' heat and a film's interfaces are left out.", "known_error": "It usually reads low, and it failed its check on films. For about 55 bulk oxide glasses at room temperature, it gave a median 0.8 of the measured value, and 0.65 to 1.1 for eight in ten. About a quarter of those were measured as diffusivities, which we multiplied by our own heat capacities. For 19 oxide and nitride films the median was 0.8 too, but that range was 0.5 to 1.6, and it predicted the changes between one laboratory's films no better than assuming none. In–Zn and In–Ga–Zn oxides read 0.45 to 0.75, and no oxide of Hf or Zr could be checked. Other temperatures are nearly unchecked, and the cold values can be much lower still, as Si₃N₄'s was at 100 K.", "at_300_k_w_per_m_k": 0.823, "along_x_y_and_z_at_300_k_w_per_m_k": [0.83, 0.85, 0.789], "by_temperature_w_per_m_k": {"100 K": 0.444, "150 K": 0.593, "200 K": 0.698, "250 K": 0.771, "300 K": 0.823, "400 K": 0.887, "500 K": 0.922, "600 K": 0.942}}, "dielectric_response": {"method": "Perturbation theory in r²SCAN+rVV10 by our DFT code, on a shifted 2×2×2 mesh, with the ions' part from the harmonic modes at Γ. One soft mode can dominate that part in a cell.", "known_error": "These weren't themselves checked against measurements. In 356 oxide cells both constants were a median 2% above those of a method in VASP, whose static constant erred by about 25% against measured oxides. That one was 1.6 to 1.8 times too high for five of nine films with much La or Zr, and only 0.4 to 0.6 of the four highest measured constants, those of Nb₂O₅, SrTa₂O₆, LaLuO₃ and a bismuth borate.", "electronic_dielectric_constant": 4.24, "static_dielectric_constant": 14.2, "mean_born_charges_e": {"Al": 3.11, "In": 3.34, "O": -2.08, "Sn": 4.05}}, "run_times": ["r²SCAN+rVV10 relaxation, perturbation theory with a field and Allen–Feldman sums in our DFT code (101 atoms): 724 s on 16 vCPUs (AMD EPYC)."]}